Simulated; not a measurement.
{"material": "amorphous Si₀.₉P₀.₁O₂.₀₅ on 4H-SiC", "family": "amorphous insulators on GaN and silicon carbide", "design": {"channel": "4H-SiC", "host": "Si", "guest": "P", "share": 0.1, "nitrogen": 0}, "what": "one periodic stack of amorphous Si₀.₉P₀.₁O₂.₀₅ and 4H-SiC(0001), with two interfaces", "formula": "C120H24O84P4Si151", "method": "Quenched from the melt with the learned potential PET-MAD, and partly relaxed in r²SCAN with the channel's inner planes held. The barriers use this stack's line-up, HSE06 edges for the channel, and dielectric-dependent PBE0 edges for the vibrating glass. The channel is two mirrored halves, whose backs are capped with hydrogen and face each other across a gap.", "check_against_measurements": {"summary": "Barriers for holes were compared with 18 photoemission values from three groups, mostly of simple oxides on GaN. A change of insulator within one group's values was 0.63 eV off, against 1.03 eV for predicting no change, but among the metal oxides alone it was hardly better than predicting no change. Barriers for electrons failed the same check (1.6 eV off, no better than no change), and oxynitrides, the interface's own dipole and the other properties are unchecked.", "properties": {"barrier for holes": {"bar": "missed, with an error in a change of 0.63 eV, where 0.5 was allowed and predicting no change gives 1.03", "least_change_taken_as_resolved": "0.65 eV"}}, "failed": {"barrier for electrons": "an error in a change of 1.63 eV, against a bar of 0.50 and 1.60 for predicting no change"}}, "known_limit": "Against 12 measured cases on GaN and SiC, ten of this method's conduction edges were within about 0.8 eV, as often high as low. MgO's was about 3 eV too low, and that of an oxide of Al and Ti 1.5 eV too high. So a change in the barrier for electrons between insulators was no better than predicting none.", "caveats": ["By our own rule, a cell is partly crystallised if its cations' strongest Bragg peak is over half a perfect crystal's. Glassy ones have 0.15 to 0.4 of it, and some lie between.", "The hybrid's gaps of these glasses can miss those of real films by about 2 eV either way. Silica's is 9.9 eV against a measured 8.9 (Afanas'ev and Stesmans, 2000), and MgO's barriers on GaN are 2.3 eV for holes and 0.1 for electrons, against a measured 1.2 and 2.8 (Supardan and colleagues, 2019)."], "against_photoemission": "This very pair wasn't compared. In the check's SiO₂ on 4H-SiC, the insulator's conduction edge over the channel's valence edge is 0.13 eV above one group's measured value, and the barrier for holes is 0.88 eV above one group's measured value. This design may miss by another amount.", "quench_ps": 13.8, "partly_crystallised": false, "strongest_bragg_peak_of_the_cations": 0.25, "barriers_ev": {"electrons": 2.394, "holes": 4.185}, "r2scan_gap_at_one_k_point_ev": 1.986, "largest_force_left_ev_angstrom": 0.155, "structure_from_learned_potential": {"lattice_angstrom": [[9.228, 5.328, 0.0], [-9.228, 5.328, 0.0], [0.0, 0.0, 45.901]], "sites_fractional": [["Si", 0.9996, 0.5101, 0.5958], ["Si", 0.1696, 0.8354, 0.5985], ["Si", 0.0, 0.0019, 0.598], ["Si", 0.1623, 0.3365, 0.5967], ["Si", 0.3354, 0.6723, 0.597], ["Si", 0.3396, 0.1758, 0.6016], ["Si", 0.4956, 0.5029, 0.5963], ["Si", 0.6613, 0.8382, 0.5968], ["Si", 0.5086, 0.0112, 0.5963], ["Si", 0.6758, 0.3418, 0.5981], ["Si", 0.8284, 0.6748, 0.5976], ["Si", 0.8375, 0.1833, 0.5977], ["C", 0.1699, 0.6725, 0.5835], ["C", 0.3356, 0.007, 0.5859], ["C", 0.1696, 0.1698, 0.5854], ["C", 0.3302, 0.5031, 0.583], ["C", 0.4988, 0.8395, 0.5825], ["C", 0.503, 0.3372, 0.5852], ["C", 0.6624, 0.6715, 0.5831], ["C", 0.8336, 0.0073, 0.5853], ["C", 0.6707, 0.1753, 0.5822], ["C", 0.8329, 0.5102, 0.5828], ["C", 0.0017, 0.8363, 0.5842], ["C", 0.0017, 0.3425, 0.5821], ["Si", 0.1673, 0.6676, 0.5423], ["Si", 0.3334, 0.0018, 0.5432], ["Si", 0.1678, 0.1668, 0.5432], ["Si", 0.3323, 0.5005, 0.5421], ["Si", 0.4997, 0.8343, 0.5419], ["Si", 0.5003, 0.3332, 0.5431], ["Si", 0.6659, 0.6672, 0.5421], ["Si", 0.8333, 0.0016, 0.543], ["Si", 0.6677, 0.1683, 0.5419], ["Si", 0.8327, 0.5017, 0.5422], ["Si", 0.0005, 0.8334, 0.5427], ["Si", 0.0001, 0.3347, 0.5418], ["C", 0.1667, 0.5, 0.5286], ["C", 0.3333, 0.8333, 0.5286], ["C", 0.1667, 1.0, 0.5286], ["C", 0.3333, 0.3333, 0.5286], ["C", 0.5, 0.6667, 0.5286], ["C", 0.5, 0.1667, 0.5286], ["C", 0.6667, 0.5, 0.5286], ["C", 0.8333, 0.8333, 0.5286], ["C", 0.6667, 1.0, 0.5286], ["C", 0.8333, 0.3333, 0.5286], ["C", 0.0, 0.6667, 0.5286], ["C", 0.0, 0.1667, 0.5286], ["Si", 0.1667, 0.5, 0.4873], ["Si", 0.3333, 0.8333, 0.4873], ["Si", 0.1667, 1.0, 0.4873], ["Si", 0.3333, 0.3333, 0.4873], ["Si", 0.5, 0.6667, 0.4873], ["Si", 0.5, 0.1667, 0.4873], ["Si", 0.6667, 0.5, 0.4873], ["Si", 0.8333, 0.8333, 0.4873], ["Si", 0.6667, 1.0, 0.4873], ["Si", 0.8333, 0.3333, 0.4873], ["Si", 0.0, 0.6667, 0.4873], ["Si", 0.0, 0.1667, 0.4873], ["C", 0.1667, 0.6667, 0.4736], ["C", 0.3333, 0.0, 0.4736], ["C", 0.1667, 0.1667, 0.4736], ["C", 0.3333, 0.5, 0.4736], ["C", 0.5, 0.8333, 0.4736], ["C", 0.5, 0.3333, 0.4736], ["C", 0.6667, 0.6667, 0.4736], ["C", 0.8333, 0.0, 0.4736], ["C", 0.6667, 0.1667, 0.4736], ["C", 0.8333, 0.5, 0.4736], ["C", 0.0, 0.8333, 0.4736], ["C", 0.0, 0.3333, 0.4736], ["Si", 0.1667, 0.6667, 0.4325], ["Si", 0.3333, 0.0, 0.4325], ["Si", 0.1667, 0.1667, 0.4325], ["Si", 0.3333, 0.5, 0.4325], ["Si", 0.5, 0.8333, 0.4325], ["Si", 0.5, 0.3333, 0.4325], ["Si", 0.6667, 0.6667, 0.4325], ["Si", 0.8333, 0.0, 0.4325], ["Si", 0.6667, 0.1667, 0.4325], ["Si", 0.8333, 0.5, 0.4325], ["Si", 0.0, 0.8333, 0.4325], ["Si", 0.0, 0.3333, 0.4325], ["C", 1.0, 0.5, 0.4189], ["C", 0.1667, 0.8333, 0.4189], ["C", 0.0, 0.0, 0.4189], ["C", 0.1667, 0.3333, 0.4189], ["C", 0.3333, 0.6667, 0.4189], ["C", 0.3333, 0.1667, 0.4189], ["C", 0.5, 0.5, 0.4189], ["C", 0.6667, 0.8333, 0.4189], ["C", 0.5, 1.0, 0.4189], ["C", 0.6667, 0.3333, 0.4189], ["C", 0.8333, 0.6667, 0.4189], ["C", 0.8333, 0.1667, 0.4189], ["Si", 1.0, 0.5, 0.3776], ["Si", 0.1667, 0.8333, 0.3776], ["Si", 0.0, 0.0, 0.3776], ["Si", 0.1667, 0.3333, 0.3776], ["Si", 0.3333, 0.6667, 0.3776], ["Si", 0.3333, 0.1667, 0.3776], ["Si", 0.5, 0.5, 0.3776], ["Si", 0.6667, 0.8333, 0.3776], ["Si", 0.5, 1.0, 0.3776], ["Si", 0.6667, 0.3333, 0.3776], ["Si", 0.8333, 0.6667, 0.3776], ["Si", 0.8333, 0.1667, 0.3776], ["C", 0.1667, 0.6667, 0.3639], ["C", 0.3333, 0.0, 0.3639], ["C", 0.1667, 0.1667, 0.3639], ["C", 0.3333, 0.5, 0.3639], ["C", 0.5, 0.8333, 0.3639], ["C", 0.5, 0.3333, 0.3639], ["C", 0.6667, 0.6667, 0.3639], ["C", 0.8333, 0.0, 0.3639], ["C", 0.6667, 0.1667, 0.3639], ["C", 0.8333, 0.5, 0.3639], ["C", 0.0, 0.8333, 0.3639], ["C", 0.0, 0.3333, 0.3639], ["H", 0.1667, 0.6667, 0.3406], ["H", 0.3333, 0.0, 0.3406], ["H", 0.1667, 0.1667, 0.3406], ["H", 0.3333, 0.5, 0.3406], ["H", 0.5, 0.8333, 0.3406], ["H", 0.5, 0.3333, 0.3406], ["H", 0.6667, 0.6667, 0.3406], ["H", 0.8333, 0.0, 0.3406], ["H", 0.6667, 0.1667, 0.3406], ["H", 0.8333, 0.5, 0.3406], ["H", 0.0, 0.8333, 0.3406], ["H", 0.0, 0.3333, 0.3406], ["Si", 0.9958, 0.498, 0.9995], ["Si", 0.1623, 0.839, 0.9969], ["Si", 0.9962, 0.9977, 0.0034], ["Si", 0.179, 0.3268, 0.9992], ["Si", 0.3244, 0.6537, 0.9963], ["Si", 0.3359, 0.1618, 0.0038], ["Si", 0.5064, 0.503, 0.0013], ["Si", 0.6692, 0.8305, 1.0], ["Si", 0.5036, 0.9978, 0.9985], ["Si", 0.6637, 0.337, 0.9994], ["Si", 0.8338, 0.667, 0.0028], ["Si", 0.8385, 0.1732, 0.0001], ["C", 0.1648, 0.6686, 0.0103], ["C", 0.3352, 0.9934, 0.0134], ["C", 0.1666, 0.1612, 0.0153], ["C", 0.3359, 0.4987, 0.0131], ["C", 0.4967, 0.8259, 0.0105], ["C", 0.5002, 0.3341, 0.015], ["C", 0.6682, 0.6678, 0.0157], ["C", 0.8298, 0.0021, 0.0144], ["C", 0.667, 0.1688, 0.0123], ["C", 0.8316, 0.4982, 0.0143], ["C", 0.0011, 0.8331, 0.0153], ["C", 0.0098, 0.336, 0.0127], ["Si", 0.1666, 0.6676, 0.0535], ["Si", 0.3334, 0.9976, 0.0547], ["Si", 0.1663, 0.1662, 0.0558], ["Si", 0.3335, 0.5002, 0.0545], ["Si", 0.4987, 0.8314, 0.0537], ["Si", 0.5007, 0.334, 0.0556], ["Si", 0.6667, 0.6671, 0.0558], ["Si", 0.8321, 0.0004, 0.0552], ["Si", 0.6663, 0.1671, 0.0543], ["Si", 0.8328, 0.4993, 0.0551], ["Si", 0.001, 0.8332, 0.0556], ["Si", 0.0025, 0.3341, 0.0544], ["C", 0.1667, 0.5, 0.0684], ["C", 0.3333, 0.8333, 0.0684], ["C", 0.1667, 1.0, 0.0684], ["C", 0.3333, 0.3333, 0.0684], ["C", 0.5, 0.6667, 0.0684], ["C", 0.5, 0.1667, 0.0684], ["C", 0.6667, 0.5, 0.0684], ["C", 0.8333, 0.8333, 0.0684], ["C", 0.6667, 1.0, 0.0684], ["C", 0.8333, 0.3333, 0.0684], ["C", 0.0, 0.6667, 0.0684], ["C", 0.0, 0.1667, 0.0684], ["Si", 0.1667, 0.5, 0.1097], ["Si", 0.3333, 0.8333, 0.1097], ["Si", 0.1667, 1.0, 0.1097], ["Si", 0.3333, 0.3333, 0.1097], ["Si", 0.5, 0.6667, 0.1097], ["Si", 0.5, 0.1667, 0.1097], ["Si", 0.6667, 0.5, 0.1097], ["Si", 0.8333, 0.8333, 0.1097], ["Si", 0.6667, 1.0, 0.1097], ["Si", 0.8333, 0.3333, 0.1097], ["Si", 0.0, 0.6667, 0.1097], ["Si", 0.0, 0.1667, 0.1097], ["C", 0.1667, 0.6667, 0.1234], ["C", 0.3333, 0.0, 0.1234], ["C", 0.1667, 0.1667, 0.1234], ["C", 0.3333, 0.5, 0.1234], ["C", 0.5, 0.8333, 0.1234], ["C", 0.5, 0.3333, 0.1234], ["C", 0.6667, 0.6667, 0.1234], ["C", 0.8333, 0.0, 0.1234], ["C", 0.6667, 0.1667, 0.1234], ["C", 0.8333, 0.5, 0.1234], ["C", 0.0, 0.8333, 0.1234], ["C", 0.0, 0.3333, 0.1234], ["Si", 0.1667, 0.6667, 0.1646], ["Si", 0.3333, 0.0, 0.1646], ["Si", 0.1667, 0.1667, 0.1646], ["Si", 0.3333, 0.5, 0.1646], ["Si", 0.5, 0.8333, 0.1646], ["Si", 0.5, 0.3333, 0.1646], ["Si", 0.6667, 0.6667, 0.1646], ["Si", 0.8333, 0.0, 0.1646], ["Si", 0.6667, 0.1667, 0.1646], ["Si", 0.8333, 0.5, 0.1646], ["Si", 0.0, 0.8333, 0.1646], ["Si", 0.0, 0.3333, 0.1646], ["C", 1.0, 0.5, 0.1782], ["C", 0.1667, 0.8333, 0.1782], ["C", 0.0, 0.0, 0.1782], ["C", 0.1667, 0.3333, 0.1782], ["C", 0.3333, 0.6667, 0.1782], ["C", 0.3333, 0.1667, 0.1782], ["C", 0.5, 0.5, 0.1782], ["C", 0.6667, 0.8333, 0.1782], ["C", 0.5, 1.0, 0.1782], ["C", 0.6667, 0.3333, 0.1782], ["C", 0.8333, 0.6667, 0.1782], ["C", 0.8333, 0.1667, 0.1782], ["Si", 1.0, 0.5, 0.2194], ["Si", 0.1667, 0.8333, 0.2194], ["Si", 0.0, 0.0, 0.2194], ["Si", 0.1667, 0.3333, 0.2194], ["Si", 0.3333, 0.6667, 0.2194], ["Si", 0.3333, 0.1667, 0.2194], ["Si", 0.5, 0.5, 0.2194], ["Si", 0.6667, 0.8333, 0.2194], ["Si", 0.5, 1.0, 0.2194], ["Si", 0.6667, 0.3333, 0.2194], ["Si", 0.8333, 0.6667, 0.2194], ["Si", 0.8333, 0.1667, 0.2194], ["C", 0.1667, 0.6667, 0.2332], ["C", 0.3333, 0.0, 0.2332], ["C", 0.1667, 0.1667, 0.2332], ["C", 0.3333, 0.5, 0.2332], ["C", 0.5, 0.8333, 0.2332], ["C", 0.5, 0.3333, 0.2332], ["C", 0.6667, 0.6667, 0.2332], ["C", 0.8333, 0.0, 0.2332], ["C", 0.6667, 0.1667, 0.2332], ["C", 0.8333, 0.5, 0.2332], ["C", 0.0, 0.8333, 0.2332], ["C", 0.0, 0.3333, 0.2332], ["H", 0.1667, 0.6667, 0.2565], ["H", 0.3333, 0.0, 0.2565], ["H", 0.1667, 0.1667, 0.2565], ["H", 0.3333, 0.5, 0.2565], ["H", 0.5, 0.8333, 0.2565], ["H", 0.5, 0.3333, 0.2565], ["H", 0.6667, 0.6667, 0.2565], ["H", 0.8333, 0.0, 0.2565], ["H", 0.6667, 0.1667, 0.2565], ["H", 0.8333, 0.5, 0.2565], ["H", 0.0, 0.8333, 0.2565], ["H", 0.0, 0.3333, 0.2565], ["O", 0.1789, 0.8216, 0.6341], ["Si", 0.4465, 0.4893, 0.6655], ["O", 0.1693, 0.0903, 0.9263], ["O", 0.9271, 0.8427, 0.9233], ["O", 0.3003, 0.718, 0.7414], ["O", 0.4399, 0.6756, 0.8736], ["O", 0.7793, 0.6021, 0.8578], ["O", 0.6382, 0.3908, 0.7225], ["O", 0.1658, 0.2169, 0.762], ["O", 0.4539, 0.8472, 0.9189], ["O", 0.8094, 0.8959, 0.6765], ["O", 0.6875, 0.5291, 0.9158], ["O", 0.4501, 0.9787, 0.7796], ["Si", 0.2856, 0.2238, 0.9452], ["O", 0.2178, 0.0042, 0.854], ["Si", 0.7233, 0.1066, 0.837], ["O", 0.6508, 0.3328, 0.8768], ["O", 0.5362, 0.029, 0.6312], ["Si", 0.3793, 0.1567, 0.6726], ["O", 0.0058, 0.3887, 0.6726], ["O", 0.0581, 0.7183, 0.8553], ["Si", 0.2303, 0.5239, 0.9298], ["O", 0.51, 0.4721, 0.8712], ["O", 0.7086, 0.3489, 0.6327], ["Si", 0.1106, 0.3232, 0.6659], ["Si", 0.0778, 0.7572, 0.7856], ["Si", 0.5806, 0.0475, 0.6652], ["O", 0.2511, 0.4016, 0.8562], ["O", 0.4707, 0.4978, 0.631], ["O", 0.7746, 0.258, 0.8181], ["O", 0.3532, 0.9676, 0.729], ["Si", 0.3824, 0.5034, 0.8781], ["Si", 0.1115, 0.9923, 0.8274], ["O", 0.1765, 0.7462, 0.6942], ["P", 0.2822, 0.3639, 0.768], ["O", 0.8337, 0.0431, 0.7243], ["O", 0.8597, 0.0933, 0.8241], ["Si", 0.8552, 0.0545, 0.6889], ["O", 0.9257, 0.6634, 0.804], ["Si", 0.8888, 0.839, 0.6544], ["O", 0.3408, 0.1515, 0.9692], ["Si", 0.2808, 0.6461, 0.773], ["O", 0.8519, 0.2031, 0.9652], ["Si", 0.1916, 0.8598, 0.8705], ["O", 0.0729, 0.3554, 0.813], ["O", 0.0237, 0.1638, 0.6814], ["O", 0.2951, 0.6098, 0.9611], ["Si", 0.3646, 0.7535, 0.8905], ["O", 0.461, 0.1938, 0.7563], ["Si", 0.7626, 0.0777, 0.7508], ["O", 0.2401, 0.4836, 0.7636], ["Si", 0.9211, 0.3428, 0.9436], ["O", 0.5055, 0.6523, 0.6766], ["O", 0.6933, 0.8232, 0.9644], ["Si", 0.8699, 0.38, 0.6507], ["O", 0.9653, 0.4843, 0.9644], ["O", 0.337, 0.8493, 0.8676], ["O", 0.576, 0.9627, 0.8264], ["O", 0.8808, 0.2161, 0.7692], ["P", 0.572, 0.9957, 0.9307], ["O", 0.333, 0.3921, 0.8012], ["O", 0.7179, 0.0199, 0.9261], ["O", 0.989, 0.9799, 0.6334], ["Si", 0.1488, 0.835, 0.6681], ["Si", 0.4947, 0.762, 0.6541], ["O", 0.1637, 0.6675, 0.7917], ["Si", 0.537, 0.898, 0.7939], ["O", 0.9459, 0.8721, 0.837], ["O", 0.53, 0.513, 0.966], ["O", 0.8515, 0.2262, 0.632], ["O", 0.9874, 0.5197, 0.6308], ["O", 0.0753, 0.378, 0.9309], ["Si", 0.6904, 0.2276, 0.8944], ["O", 0.9733, 0.9804, 0.9684], ["O", 0.6265, 0.104, 0.7391], ["Si", 0.1986, 0.3234, 0.8251], ["O", 0.4352, 0.3159, 0.9273], ["Si", 0.662, 0.4885, 0.8806], ["O", 0.3581, 0.1932, 0.6383], ["O", 0.8205, 0.3269, 0.9163], ["O", 0.5168, 0.9981, 0.9625], ["O", 0.6762, 0.9439, 0.7735], ["O", 0.3521, 0.683, 0.6329], ["P", 0.4738, 0.0595, 0.7504], ["O", 0.6362, 0.8319, 0.6322], ["O", 0.527, 0.152, 0.6786], ["O", 0.2176, 0.6327, 0.9066], ["Si", 0.9086, 0.2398, 0.8039], ["O", 0.1452, 0.3228, 0.6315], ["Si", 0.5852, 0.4333, 0.9429], ["O", 0.3636, 0.2293, 0.7038], ["O", 0.5498, 0.114, 0.9144], ["O", 0.1377, 0.1526, 0.825], ["O", 0.1497, 0.9217, 0.7992], ["O", 0.5578, 0.4313, 0.6753], ["Si", 0.2174, 0.7946, 0.7273], ["O", 0.247, 0.9989, 0.6776], ["O", 0.2201, 0.3092, 0.9648], ["O", 0.7657, 0.6398, 0.7015], ["Si", 0.918, 0.7064, 0.8383], ["O", 0.4244, 0.4131, 0.7496], ["O", 0.9886, 0.7996, 0.6737], ["Si", 0.8429, 0.8305, 0.9533], ["O", 0.72, 0.132, 0.8711], ["O", 0.8034, 0.4351, 0.6804], ["P", 0.7054, 0.4881, 0.6936], ["O", 0.1457, 0.8609, 0.9614], ["O", 0.7405, 0.1048, 0.6785], ["Si", 0.1029, 0.9165, 0.9306], ["O", 0.6556, 0.3579, 0.9638], ["O", 0.2807, 0.4005, 0.6776], ["O", 0.3334, 0.4761, 0.9124], ["O", 0.1672, 0.8645, 0.9049], ["O", 0.4289, 0.7263, 0.7923], ["O", 0.8086, 0.6977, 0.6326], ["Si", 0.4682, 0.3093, 0.7307], ["O", 0.0898, 0.7761, 0.7499], ["O", 0.4881, 0.8791, 0.6756], ["O", 0.8326, 0.6841, 0.9676]]}, "structure_after_r2scan": {"lattice_angstrom": [[9.228, 5.328, 0.0], [-9.228, 5.328, 0.0], [0.0, 0.0, 45.901]], "sites_fractional": [["Si", 0.9988, 0.5072, 0.5956], ["Si", 0.168, 0.8326, 0.5979], ["Si", 0.9991, 0.9991, 0.5977], ["Si", 0.1612, 0.334, 0.5965], ["Si", 0.3341, 0.6696, 0.5965], ["Si", 0.3379, 0.1723, 0.601], ["Si", 0.4943, 0.4998, 0.5961], ["Si", 0.6598, 0.835, 0.5965], ["Si", 0.5071, 0.0081, 0.5959], ["Si", 0.6746, 0.3394, 0.5977], ["Si", 0.8278, 0.6719, 0.5969], ["Si", 0.8358, 0.1798, 0.5975], ["C", 0.1687, 0.6699, 0.5833], ["C", 0.3344, 0.0043, 0.5857], ["C", 0.1684, 0.1676, 0.5853], ["C", 0.3293, 0.5006, 0.5829], ["C", 0.4979, 0.8373, 0.5823], ["C", 0.5019, 0.335, 0.5851], ["C", 0.6611, 0.6685, 0.583], ["C", 0.8326, 0.0046, 0.5854], ["C", 0.6691, 0.1725, 0.5821], ["C", 0.8325, 0.5079, 0.5826], ["C", 0.001, 0.8343, 0.5838], ["C", 0.0006, 0.3397, 0.5821], ["Si", 0.167, 0.667, 0.5422], ["Si", 0.3333, 0.0012, 0.5431], ["Si", 0.1675, 0.1664, 0.5431], ["Si", 0.3321, 0.5, 0.5421], ["Si", 0.4995, 0.8338, 0.5418], ["Si", 0.5003, 0.3328, 0.543], ["Si", 0.6654, 0.6665, 0.5421], ["Si", 0.833, 0.0011, 0.543], ["Si", 0.6675, 0.1679, 0.5419], ["Si", 0.8327, 0.5014, 0.5421], ["Si", 0.0004, 0.8329, 0.5425], ["Si", 0.9999, 0.3343, 0.5419], ["C", 0.1667, 0.5, 0.5286], ["C", 0.3333, 0.8333, 0.5286], ["C", 0.1667, 1.0, 0.5286], ["C", 0.3333, 0.3333, 0.5286], ["C", 0.5, 0.6667, 0.5286], ["C", 0.5, 0.1667, 0.5286], ["C", 0.6667, 0.5, 0.5286], ["C", 0.8333, 0.8333, 0.5286], ["C", 0.6667, 1.0, 0.5286], ["C", 0.8333, 0.3333, 0.5286], ["C", 0.0, 0.6667, 0.5286], ["C", 0.0, 0.1667, 0.5286], ["Si", 0.1667, 0.5, 0.4873], ["Si", 0.3333, 0.8333, 0.4873], ["Si", 0.1667, 1.0, 0.4873], ["Si", 0.3333, 0.3333, 0.4873], ["Si", 0.5, 0.6667, 0.4873], ["Si", 0.5, 0.1667, 0.4873], ["Si", 0.6667, 0.5, 0.4873], ["Si", 0.8333, 0.8333, 0.4873], ["Si", 0.6667, 1.0, 0.4873], ["Si", 0.8333, 0.3333, 0.4873], ["Si", 0.0, 0.6667, 0.4873], ["Si", 0.0, 0.1667, 0.4873], ["C", 0.1667, 0.6667, 0.4736], ["C", 0.3333, 0.0, 0.4736], ["C", 0.1667, 0.1667, 0.4736], ["C", 0.3333, 0.5, 0.4736], ["C", 0.5, 0.8333, 0.4736], ["C", 0.5, 0.3333, 0.4736], ["C", 0.6667, 0.6667, 0.4736], ["C", 0.8333, 0.0, 0.4736], ["C", 0.6667, 0.1667, 0.4736], ["C", 0.8333, 0.5, 0.4736], ["C", 0.0, 0.8333, 0.4736], ["C", 0.0, 0.3333, 0.4736], ["Si", 0.1667, 0.6667, 0.4325], ["Si", 0.3333, 0.0, 0.4325], ["Si", 0.1667, 0.1667, 0.4325], ["Si", 0.3333, 0.5, 0.4325], ["Si", 0.5, 0.8333, 0.4325], ["Si", 0.5, 0.3333, 0.4325], ["Si", 0.6667, 0.6667, 0.4325], ["Si", 0.8333, 0.0, 0.4325], ["Si", 0.6667, 0.1667, 0.4325], ["Si", 0.8333, 0.5, 0.4325], ["Si", 0.0, 0.8333, 0.4325], ["Si", 0.0, 0.3333, 0.4325], ["C", 1.0, 0.5, 0.4189], ["C", 0.1667, 0.8333, 0.4189], ["C", 0.0, 0.0, 0.4189], ["C", 0.1667, 0.3333, 0.4189], ["C", 0.3333, 0.6667, 0.4189], ["C", 0.3333, 0.1667, 0.4189], ["C", 0.5, 0.5, 0.4189], ["C", 0.6667, 0.8333, 0.4189], ["C", 0.5, 1.0, 0.4189], ["C", 0.6667, 0.3333, 0.4189], ["C", 0.8333, 0.6667, 0.4189], ["C", 0.8333, 0.1667, 0.4189], ["Si", 1.0, 0.5, 0.3776], ["Si", 0.1667, 0.8333, 0.3776], ["Si", 0.0, 0.0, 0.3776], ["Si", 0.1667, 0.3333, 0.3776], ["Si", 0.3333, 0.6667, 0.3776], ["Si", 0.3333, 0.1667, 0.3776], ["Si", 0.5, 0.5, 0.3776], ["Si", 0.6667, 0.8333, 0.3776], ["Si", 0.5, 1.0, 0.3776], ["Si", 0.6667, 0.3333, 0.3776], ["Si", 0.8333, 0.6667, 0.3776], ["Si", 0.8333, 0.1667, 0.3776], ["C", 0.1667, 0.6667, 0.3639], ["C", 0.3333, 0.0, 0.3639], ["C", 0.1667, 0.1667, 0.3639], ["C", 0.3333, 0.5, 0.3639], ["C", 0.5, 0.8333, 0.3639], ["C", 0.5, 0.3333, 0.3639], ["C", 0.6667, 0.6667, 0.3639], ["C", 0.8333, 0.0, 0.3639], ["C", 0.6667, 0.1667, 0.3639], ["C", 0.8333, 0.5, 0.3639], ["C", 0.0, 0.8333, 0.3639], ["C", 0.0, 0.3333, 0.3639], ["H", 0.1667, 0.6667, 0.3406], ["H", 0.3333, 0.0, 0.3406], ["H", 0.1667, 0.1667, 0.3406], ["H", 0.3333, 0.5, 0.3406], ["H", 0.5, 0.8333, 0.3406], ["H", 0.5, 0.3333, 0.3406], ["H", 0.6667, 0.6667, 0.3406], ["H", 0.8333, 0.0, 0.3406], ["H", 0.6667, 0.1667, 0.3406], ["H", 0.8333, 0.5, 0.3406], ["H", 0.0, 0.8333, 0.3406], ["H", 0.0, 0.3333, 0.3406], ["Si", 0.9948, 0.4955, 0.999], ["Si", 0.1618, 0.8364, 0.9969], ["Si", 0.9963, 0.9963, 0.0033], ["Si", 0.1781, 0.3244, 0.9989], ["Si", 0.3238, 0.6511, 0.9962], ["Si", 0.3354, 0.1598, 0.0036], ["Si", 0.5062, 0.5006, 0.0009], ["Si", 0.669, 0.8285, 0.9998], ["Si", 0.5028, 0.9949, 0.9983], ["Si", 0.6631, 0.334, 0.9994], ["Si", 0.8335, 0.6653, 0.0026], ["Si", 0.8381, 0.1707, 1.0], ["C", 0.1641, 0.6661, 0.01], ["C", 0.3353, 0.9917, 0.0132], ["C", 0.1664, 0.1596, 0.0152], ["C", 0.3356, 0.4965, 0.0128], ["C", 0.4962, 0.8238, 0.0103], ["C", 0.4997, 0.3318, 0.0148], ["C", 0.6675, 0.6656, 0.0154], ["C", 0.8299, 0.0006, 0.0142], ["C", 0.6665, 0.1661, 0.012], ["C", 0.8314, 0.4965, 0.0139], ["C", 0.0008, 0.8316, 0.0152], ["C", 0.0091, 0.3342, 0.0125], ["Si", 0.1663, 0.6671, 0.0534], ["Si", 0.3334, 0.9972, 0.0546], ["Si", 0.1662, 0.1658, 0.0557], ["Si", 0.3335, 0.4996, 0.0544], ["Si", 0.4987, 0.8308, 0.0537], ["Si", 0.5005, 0.3336, 0.0554], ["Si", 0.6665, 0.6666, 0.0556], ["Si", 0.8321, 0.0001, 0.0551], ["Si", 0.6661, 0.1666, 0.0542], ["Si", 0.8327, 0.4991, 0.055], ["Si", 0.0009, 0.8329, 0.0555], ["Si", 0.0026, 0.3338, 0.0542], ["C", 0.1667, 0.5, 0.0684], ["C", 0.3333, 0.8333, 0.0684], ["C", 0.1667, 1.0, 0.0684], ["C", 0.3333, 0.3333, 0.0684], ["C", 0.5, 0.6667, 0.0684], ["C", 0.5, 0.1667, 0.0684], ["C", 0.6667, 0.5, 0.0684], ["C", 0.8333, 0.8333, 0.0684], ["C", 0.6667, 1.0, 0.0684], ["C", 0.8333, 0.3333, 0.0684], ["C", 0.0, 0.6667, 0.0684], ["C", 0.0, 0.1667, 0.0684], ["Si", 0.1667, 0.5, 0.1097], ["Si", 0.3333, 0.8333, 0.1097], ["Si", 0.1667, 1.0, 0.1097], ["Si", 0.3333, 0.3333, 0.1097], ["Si", 0.5, 0.6667, 0.1097], ["Si", 0.5, 0.1667, 0.1097], ["Si", 0.6667, 0.5, 0.1097], ["Si", 0.8333, 0.8333, 0.1097], ["Si", 0.6667, 1.0, 0.1097], ["Si", 0.8333, 0.3333, 0.1097], ["Si", 0.0, 0.6667, 0.1097], ["Si", 0.0, 0.1667, 0.1097], ["C", 0.1667, 0.6667, 0.1234], ["C", 0.3333, 0.0, 0.1234], ["C", 0.1667, 0.1667, 0.1234], ["C", 0.3333, 0.5, 0.1234], ["C", 0.5, 0.8333, 0.1234], ["C", 0.5, 0.3333, 0.1234], ["C", 0.6667, 0.6667, 0.1234], ["C", 0.8333, 0.0, 0.1234], ["C", 0.6667, 0.1667, 0.1234], ["C", 0.8333, 0.5, 0.1234], ["C", 0.0, 0.8333, 0.1234], ["C", 0.0, 0.3333, 0.1234], ["Si", 0.1667, 0.6667, 0.1646], ["Si", 0.3333, 0.0, 0.1646], ["Si", 0.1667, 0.1667, 0.1646], ["Si", 0.3333, 0.5, 0.1646], ["Si", 0.5, 0.8333, 0.1646], ["Si", 0.5, 0.3333, 0.1646], ["Si", 0.6667, 0.6667, 0.1646], ["Si", 0.8333, 0.0, 0.1646], ["Si", 0.6667, 0.1667, 0.1646], ["Si", 0.8333, 0.5, 0.1646], ["Si", 0.0, 0.8333, 0.1646], ["Si", 0.0, 0.3333, 0.1646], ["C", 1.0, 0.5, 0.1782], ["C", 0.1667, 0.8333, 0.1782], ["C", 0.0, 0.0, 0.1782], ["C", 0.1667, 0.3333, 0.1782], ["C", 0.3333, 0.6667, 0.1782], ["C", 0.3333, 0.1667, 0.1782], ["C", 0.5, 0.5, 0.1782], ["C", 0.6667, 0.8333, 0.1782], ["C", 0.5, 1.0, 0.1782], ["C", 0.6667, 0.3333, 0.1782], ["C", 0.8333, 0.6667, 0.1782], ["C", 0.8333, 0.1667, 0.1782], ["Si", 1.0, 0.5, 0.2194], ["Si", 0.1667, 0.8333, 0.2194], ["Si", 0.0, 0.0, 0.2194], ["Si", 0.1667, 0.3333, 0.2194], ["Si", 0.3333, 0.6667, 0.2194], ["Si", 0.3333, 0.1667, 0.2194], ["Si", 0.5, 0.5, 0.2194], ["Si", 0.6667, 0.8333, 0.2194], ["Si", 0.5, 1.0, 0.2194], ["Si", 0.6667, 0.3333, 0.2194], ["Si", 0.8333, 0.6667, 0.2194], ["Si", 0.8333, 0.1667, 0.2194], ["C", 0.1667, 0.6667, 0.2332], ["C", 0.3333, 0.0, 0.2332], ["C", 0.1667, 0.1667, 0.2332], ["C", 0.3333, 0.5, 0.2332], ["C", 0.5, 0.8333, 0.2332], ["C", 0.5, 0.3333, 0.2332], ["C", 0.6667, 0.6667, 0.2332], ["C", 0.8333, 0.0, 0.2332], ["C", 0.6667, 0.1667, 0.2332], ["C", 0.8333, 0.5, 0.2332], ["C", 0.0, 0.8333, 0.2332], ["C", 0.0, 0.3333, 0.2332], ["H", 0.1667, 0.6667, 0.2565], ["H", 0.3333, 0.0, 0.2565], ["H", 0.1667, 0.1667, 0.2565], ["H", 0.3333, 0.5, 0.2565], ["H", 0.5, 0.8333, 0.2565], ["H", 0.5, 0.3333, 0.2565], ["H", 0.6667, 0.6667, 0.2565], ["H", 0.8333, 0.0, 0.2565], ["H", 0.6667, 0.1667, 0.2565], ["H", 0.8333, 0.5, 0.2565], ["H", 0.0, 0.8333, 0.2565], ["H", 0.0, 0.3333, 0.2565], ["O", 0.1748, 0.8168, 0.6335], ["Si", 0.4441, 0.4827, 0.6653], ["O", 0.1707, 0.0845, 0.9253], ["O", 0.9256, 0.84, 0.9231], ["O", 0.2951, 0.6993, 0.7403], ["O", 0.4337, 0.6619, 0.8722], ["O", 0.778, 0.5871, 0.8572], ["O", 0.6312, 0.3733, 0.7219], ["O", 0.1638, 0.2009, 0.7618], ["O", 0.46, 0.836, 0.9182], ["O", 0.8073, 0.8878, 0.6757], ["O", 0.6868, 0.5176, 0.9154], ["O", 0.4477, 0.962, 0.7789], ["Si", 0.2837, 0.2181, 0.9448], ["O", 0.2177, 0.9913, 0.8535], ["Si", 0.7193, 0.0902, 0.8368], ["O", 0.6474, 0.3195, 0.8762], ["O", 0.5353, 0.0238, 0.6309], ["Si", 0.3751, 0.1471, 0.6719], ["O", 0.0033, 0.3829, 0.6725], ["O", 0.0587, 0.706, 0.8554], ["Si", 0.2295, 0.5171, 0.93], ["O", 0.5101, 0.4637, 0.8709], ["O", 0.7084, 0.3471, 0.6323], ["Si", 0.1079, 0.3176, 0.6656], ["Si", 0.0777, 0.7435, 0.7852], ["Si", 0.5772, 0.04, 0.6649], ["O", 0.2496, 0.385, 0.8563], ["O", 0.467, 0.4891, 0.6309], ["O", 0.7706, 0.2408, 0.8176], ["O", 0.355, 0.9516, 0.7281], ["Si", 0.3802, 0.4916, 0.878], ["Si", 0.1105, 0.9777, 0.827], ["O", 0.1735, 0.7344, 0.6934], ["P", 0.2789, 0.348, 0.7681], ["O", 0.8314, 0.0308, 0.7238], ["O", 0.8557, 0.0764, 0.824], ["Si", 0.852, 0.0453, 0.6883], ["O", 0.9265, 0.649, 0.8038], ["Si", 0.8899, 0.8341, 0.6537], ["O", 0.3378, 0.1462, 0.9689], ["Si", 0.2786, 0.6304, 0.7721], ["O", 0.852, 0.1972, 0.9648], ["Si", 0.1903, 0.8486, 0.8708], ["O", 0.0696, 0.3391, 0.8132], ["O", 0.0195, 0.1568, 0.6806], ["O", 0.2929, 0.6043, 0.961], ["Si", 0.3651, 0.7434, 0.8903], ["O", 0.4549, 0.1766, 0.7556], ["Si", 0.7611, 0.0643, 0.7505], ["O", 0.2361, 0.4668, 0.7634], ["Si", 0.9201, 0.3363, 0.9433], ["O", 0.5016, 0.6454, 0.6762], ["O", 0.6939, 0.8214, 0.9641], ["Si", 0.8673, 0.3746, 0.6501], ["O", 0.9639, 0.4781, 0.9638], ["O", 0.3373, 0.841, 0.8679], ["O", 0.5729, 0.9462, 0.8258], ["O", 0.8801, 0.2011, 0.7692], ["P", 0.5711, 0.9865, 0.9306], ["O", 0.3295, 0.3771, 0.8013], ["O", 0.7188, 0.0157, 0.9256], ["O", 0.9907, 0.9754, 0.6331], ["Si", 0.1455, 0.8255, 0.6676], ["Si", 0.4911, 0.7552, 0.6536], ["O", 0.1641, 0.6542, 0.791], ["Si", 0.5353, 0.8818, 0.7933], ["O", 0.9455, 0.8571, 0.8365], ["O", 0.5308, 0.5084, 0.9654], ["O", 0.8481, 0.2217, 0.632], ["O", 0.9867, 0.5147, 0.6307], ["O", 0.0733, 0.3723, 0.9298], ["Si", 0.6876, 0.215, 0.8942], ["O", 0.9744, 0.979, 0.9681], ["O", 0.6257, 0.0923, 0.7391], ["Si", 0.1955, 0.3076, 0.8252], ["O", 0.4339, 0.3088, 0.9268], ["Si", 0.6606, 0.4761, 0.8804], ["O", 0.3538, 0.1848, 0.638], ["O", 0.8186, 0.3163, 0.9157], ["O", 0.5143, 0.9885, 0.962], ["O", 0.6745, 0.9293, 0.7728], ["O", 0.3491, 0.6778, 0.6325], ["P", 0.4717, 0.0445, 0.75], ["O", 0.6326, 0.825, 0.632], ["O", 0.5246, 0.1458, 0.678], ["O", 0.2177, 0.6255, 0.9065], ["Si", 0.9057, 0.2236, 0.8039], ["O", 0.1419, 0.3187, 0.6313], ["Si", 0.5836, 0.4255, 0.9428], ["O", 0.3582, 0.2193, 0.7031], ["O", 0.5451, 0.1007, 0.9136], ["O", 0.1351, 0.1372, 0.8242], ["O", 0.1488, 0.9079, 0.7987], ["O", 0.5568, 0.4266, 0.6754], ["Si", 0.2152, 0.7798, 0.7265], ["O", 0.2461, 0.9882, 0.6777], ["O", 0.2185, 0.3049, 0.9642], ["O", 0.7639, 0.6276, 0.7034], ["Si", 0.9181, 0.6918, 0.8381], ["O", 0.4208, 0.3978, 0.7498], ["O", 0.986, 0.7923, 0.6736], ["Si", 0.8436, 0.8292, 0.9533], ["O", 0.7158, 0.1189, 0.8706], ["O", 0.7997, 0.426, 0.6803], ["P", 0.7021, 0.4778, 0.6941], ["O", 0.1454, 0.8561, 0.9612], ["O", 0.7363, 0.0946, 0.6784], ["Si", 0.1013, 0.9102, 0.9305], ["O", 0.6541, 0.3504, 0.9635], ["O", 0.2779, 0.3925, 0.6774], ["O", 0.3323, 0.4689, 0.9123], ["O", 0.1621, 0.854, 0.9048], ["O", 0.4287, 0.7103, 0.7908], ["O", 0.8095, 0.6942, 0.632], ["Si", 0.462, 0.2938, 0.7303], ["O", 0.0899, 0.7629, 0.7495], ["O", 0.4835, 0.8719, 0.6752], ["O", 0.8338, 0.6828, 0.9673]]}, "definitions": "The barrier for holes is the channel's valence edge less the insulator's, and that for electrons is the insulator's conduction edge less the channel's. By our own rule, the glass's valence edge passes over one filled level for every 20 anions, which in oxides usually puts it 0.2 to 0.7 eV under the highest, and with nitrogen can put it further. Its conduction edge passes over up to as many empty levels that are spread over fewer than ten atoms.", "run_times": ["r²SCAN and HSE06 on the channel's crystal (8 atoms): 8 s on 16 vCPUs (Intel Xeon).", "melt, quench and vibrations of the glass with PET-MAD, 6 runs (116 atoms): 1,612 to 3,331 s each on 4 vCPUs (AMD EPYC, Intel Xeon).", "r²SCAN relaxation of the glass in the DFT code, 6 runs (116 atoms): 200 to 483 s each on 16 vCPUs (AMD EPYC).", "levels of the glass in the DFT code, once with HSE06 and twice with dielectric-dependent PBE0, 6 runs (116 atoms): 255 to 432 s each on 16 vCPUs (AMD EPYC, Intel Xeon).", "melt and quench of the insulator on the channel with PET-MAD, 10 runs (287 atoms): 837 to 2,538 s each on 16 vCPUs (AMD EPYC, Intel Xeon).", "r²SCAN relaxation of the stack in the DFT code, 10 runs (383 atoms): 173 to 317 s each on 16 vCPUs (AMD EPYC)."]}